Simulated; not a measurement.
{"formula": "NiPt2Sn4", "space_group": "C2/m", "property": "optical response and colour of a metal", "method": {"name": "r²SCAN", "program": "dft", "known_error": "In our tests on 21 metals, its reflectance near 633 nm missed the measured one by 4 percentage points in the median, but by 19 to 28 in copper, TiN and AuAl₂, and in an earlier test by 38 in VN."}, "notes": ["The spectrum is that of independent particles, without local fields or spin–orbit coupling. The free electrons' damping isn't calculated, but taken as 0.1 eV. The transitions between bands are smeared by 0.1 eV, and their lifetimes, which would smooth peaks and dips, are left out.", "A reflectance is a flat surface's at normal incidence, and the colour is that of its mirror reflection in daylight. They and ε are means over polarisations. The film is free-standing and has that mean ε, and the sunlight is AM1.5G. The sphere is far smaller than the wavelength, and a value for a range is a mean over photon energy.", "The lowest plasmon is taken as the first energy at which ε₁ rises through zero with an ε₂ under 2, or under 5 if that zero is sharp. The strongest peak of energy loss can lie far higher. Over 8 eV ε₁ often grazes zero, so the plasmon can be many eV wide, and another zero could have counted. Its energy hasn't been tested against measurement."], "caution": "The crystal's structure or ground state is in some doubt; see the notes after the results.", "structure": {"cell": {"a": 12.793, "b": 3.941, "c": 6.615, "beta": 120.25}, "sites": [["Ni", "2a", 0, 0, 0], ["Pt", "4i", 0.2469, 0, 0.2607], ["Sn", "4i", 0.106, 0, 0.4604], ["Sn", "4i", 0.3795, 0, 0.0498]], "relaxed_in": "r²SCAN", "starting_structure": "a calculated one from the Alexandria database"}, "values": {"unscreened_plasma_energy_of_free_electrons_eV": 5.33, "least_unscreened_plasma_energy_over_polarisations_eV": 4.35, "polarisation_of_plasmon_and_onset": "in the direction in which the crystal conducts best", "lowest_plasmon_eV": 15.09, "interband_onset_eV": null, "reflectance_percent": {"450 nm": 58, "550 nm": 60, "633 nm": 63, "650 nm": 63}, "permittivity_at_633_nm": {"ε1": -6.2, "ε2": 21}, "interband_ε2": {"0.5 eV": 68, "0.75 eV": 60, "1 eV": 48, "1.25 eV": 39, "1.5 eV": 27, "2 eV": 20, "3 eV": 17, "5 eV": 6.5}, "plasmonic_quality_−ε1/ε2_at_633_nm": 0.3, "colour_CIELAB": {"L*": 82, "a*": 2, "b*": 2, "C*": 3}, "sunlight_absorbed_by_an_opaque_piece_percent": 34, "daylight_through_a_10_nm_film_percent": 23, "width_of_hyperbolic_range_eV": 0.0, "absorption_of_a_small_sphere_in_water_um2_per_um3": {"400 to 700 nm": 13, "700 to 1350 nm": 4.1}, "mean_interband_ε2_from_800_to_2500_nm": 48}, "ground_state": {"method": "r²SCAN", "program": "dft", "energy_above_hull_meV_per_atom": 56, "magnetic_order": "none"}, "notes_on_the_results": {"notes": ["The free electrons' plasma energy is 5.33 eV (6.4 along b, 5.0 at 17° from c and 4.3 at 47° from a). The plasmon is given for light polarised in the direction in which the crystal conducts best. With the transitions between bands, the lowest plasmon lies at 15.09 eV, where that polarisation's ε₁ rises through zero and ε₂, with the free electrons' part, is 0.95.", "For light polarised in the direction in which the crystal conducts best, the ε₂ of the transitions between bands is already over 1 at 0.3 eV, the lowest energy that is looked at, so no onset is given. A clear window, in which it stays under 1 just above the plasmon, is looked for only where the plasmon lies under 5 eV.", "At 633 nm, by axis, ε is −14 + 24i at 4° from c, −12 + 17i along b and 7.9 + 21i nearly perpendicular to the bc plane. Depending on the polarisation, the reflectance runs from 50 to 69%, a contrast of 19 points.", "The absorption of a small sphere of it in water has no strong, clear peak between 0.5 and 5 eV, but rises to 84 μm² per μm³ by 5 eV. The sphere's plasmon needs ε₁ near −3.5 and a small ε₂.", "From 1.46 eV to 2.87 eV, ε₁ is negative for one polarisation and positive for another. But to count as hyperbolic it has to be larger in size than ε₂ in both, and no such range is 0.05 eV wide. Within that stretch it comes nearest at 1.84 eV, where ε is −15 + 19i along b and 8.3 + 19i nearly perpendicular to the bc plane.", "The remaining notes are on the crystal's structure and ground state.", "Another structure of this formula, one from Alexandria in space group R-3m, lies 29 meV per atom below the crystal."]}, "run_times": {"this_property": ["r²SCAN single point with independent-particle optics (7 atoms, 480 k-points, 240-point k-mesh for the optics, 115 bands, k·p interpolation between the k-points): 2.8 min on 4 vCPUs (Intel Xeon)."]}}